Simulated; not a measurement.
{"formula": "HfTe2", "space_group": "P-3m1", "property": "Seebeck coefficient against doping and temperature", "of": {"carriers": "electrons"}, "method": {"name": "Boltzmann equation at a constant relaxation time, on HSE06's bands with spin–orbit coupling, as our own script fitted them to its levels and r²SCAN's", "program": "The DFT code and BoltzTraP2 26.3.1", "known_error": "In our tests on five undoped semimetals at 300 K, it had the wrong sign in two, and missed the measured coefficients by 8 to 79 μV/K, while it gave another, Fe₂VAl, a false gap of about 1 eV. Our only test on a doped crystal whose bands overlap by over 0.1 eV in r²SCAN was Cu₃SbSe₄, which is really a semiconductor, and there it missed measured coefficients by up to 370 μV/K."}, "notes": ["BoltzTraP2 interpolated the bands from 747 k-points that symmetry leaves distinct, and misses further points near the edges by about 1 meV.", "Each mass is that of one parabolic band with as many electrons and the same conductivity or Seebeck coefficient. Those are of the electrons alone, and count the undoped crystal's own among them.", "The values without an axis are for grains of all orientations side by side.", "While one sign of carrier conducts, the coefficient depends on how the relaxation time changes with energy, and not on its length. The second set of values has scattering in proportion to the density of states, which in doped crystals missed measurements by more, nearly always falling short, and sometimes had the wrong sign. Among undoped semimetals it had the measured sign in CoSi, NbP, NbAs and TaAs, but on r²SCAN's bands not in Fe₂VAl.", "Doping only moves the Fermi level in the static crystal's bands, which is crude at 10²¹ per cm³. Phonon drag and polarons are left out, and whether the crystal can be so doped or so heated isn't calculated."], "caution": "Some of these results are doubtful; see the notes after them.", "structure": {"cell": {"a": 3.977, "c": 6.757}, "sites": [["Hf", "1a", 0, 0, 0], ["Te", "2d", "1/3", "2/3", 0.258]], "relaxed_in": "r²SCAN+rVV10", "starting_structure": "a calculated one from the Materials Project"}, "values": {"net_doping_per_cm3": [1e+18, 1e+19, 1e+20, 1e+21], "seebeck_coefficient_microvolt_per_K": {"300 K": [-23, -23, -27, -38], "600 K": [-36, -37, -45, -63], "900 K": [-41, -42, -51, -78]}, "seebeck_coefficient_with_scattering_by_density_of_states_microvolt_per_K": {"300 K": [26, 25, 17, -17], "600 K": [51, 50, 45, -16], "900 K": [50, 50, 48, -4]}, "seebeck_coefficient_by_axis_microvolt_per_K": {"a": {"300 K": [-23, -24, -28, -39], "600 K": [-39, -40, -48, -65], "900 K": [-47, -48, -56, -81]}, "c": {"300 K": [-14, -14, -16, -10], "600 K": [-2, -3, -9, -20], "900 K": [21, 20, 12, -22]}}, "conductivity_over_relaxation_time_1e18_per_ohm_m_s": {"300 K": [41, 41, 44, 82], "600 K": [44, 44, 47, 83], "900 K": [49, 49, 52, 84]}, "conductivity_over_relaxation_time_by_axis_1e18_per_ohm_m_s": {"a": {"300 K": [56, 56, 60, 120], "600 K": [61, 61, 65, 120], "900 K": [68, 68, 71, 120]}, "c": {"300 K": [10, 10, 11, 14], "600 K": [11, 11, 11, 13], "900 K": [12, 12, 12, 13]}}, "undoped_seebeck_coefficient_microvolt_per_K": {"300 K": -23, "600 K": -36, "900 K": -41}, "undoped_seebeck_coefficient_with_scattering_by_density_of_states_microvolt_per_K": {"300 K": 26, "600 K": 51, "900 K": 50}, "undoped_seebeck_coefficient_by_axis_microvolt_per_K": {"a": {"300 K": -23, "600 K": -39, "900 K": -46}, "c": {"300 K": -14, "600 K": -2, "900 K": 21}}, "undoped_conductivity_over_relaxation_time_1e18_per_ohm_m_s": {"300 K": 40, "600 K": 44, "900 K": 49}, "undoped_conductivity_over_relaxation_time_by_axis_1e18_per_ohm_m_s": {"a": {"300 K": 56, "600 K": 61, "900 K": 68}, "c": {"300 K": 10, "600 K": 11, "900 K": 12}}, "undoped_carriers_of_each_sign_per_cm3": {"300 K": 2e+20, "600 K": 2.4e+20, "900 K": 2.9e+20}, "fermi_level_above_the_conduction_band_bottom_eV": {"300 K": [0.1, 0.1, 0.12, 0.25], "600 K": [0.08, 0.08, 0.1, 0.24], "900 K": [0.05, 0.06, 0.08, 0.23]}, "conductivity_mass_in_electron_masses": {"300 K": [0.36, 0.36, 0.37, 0.42], "600 K": [0.39, 0.39, 0.39, 0.43], "900 K": [0.41, 0.41, 0.41, 0.45]}, "seebeck_mass_in_electron_masses": {"300 K": [1.3, 1.3, 1.3, 1.8], "600 K": [1.5, 1.5, 1.5, 1.6], "900 K": [1.5, 1.5, 1.5, 1.6]}, "highest_power_factor_over_relaxation_time_1e10_W_per_m_K2_s": {"300 K": 12, "600 K": 33, "900 K": 51}, "doping_at_that_power_factor_per_cm3": {"300 K": 1e+21, "600 K": 1e+21, "900 K": 1e+21}, "seebeck_coefficient_at_that_power_factor_microvolt_per_K": {"300 K": -38, "600 K": -63, "900 K": -78}, "overlap_of_these_bands_eV": 0.48}, "ground_state": {"method": "r²SCAN+rVV10", "program": "dft", "energy_above_hull_meV_per_atom": 0, "magnetic_order": "none"}, "notes_on_the_results": {"notes": ["The bands are r²SCAN's, corrected by a fit to HSE06's own levels at 57 k-points. Near the edges the fit misses a point that is left out of it by about 2 meV, on average.", "The bands have an overlap of 0.48 eV, against an overlap of 0.56 eV in r²SCAN with spin–orbit coupling. A narrow gap or an overlap can change much with the method, and these results with it.", "Within 0.3 eV of their bottom, the conduction bands have minima at L (3 valleys). Valleys with a barrier of under 15 meV between them count as one.", "If the real crystal has a gap, even HSE06 may leave it too narrow or closed, since the structure was relaxed without one, which can move the bonds that set it.", "The undoped crystal's own electrons and holes change the coefficient by 10 μV/K or more up to 10²¹ per cm³ at 300 K, up to 10²¹ at 600 K and up to 10²¹ at 900 K, and the second set's often at heavier doping and lower temperature too. Those values hang on the overlap, and on giving electrons and holes the same relaxation time.", "The undoped values hang on the overlap, and the coefficient above all on the assumption that electrons and holes have the same relaxation time. At 300, 600 and 900 K the two sets disagree even in its sign, so the bands alone don't settle it.", "The highest power factor is sought among the dopings of 10¹⁷ to 10²¹ per cm³ that give the coefficient the carriers' own sign, and leave the Fermi level within 0.5 eV of the overlap. At 300, 600 and 900 K it is still rising at one of those limits. At 300, 600 and 900 K its coefficient is under 100 μV/K in size, so the carriers' own conduction of heat would leave a poor thermoelectric.", "The remaining notes are on the crystal's structure and ground state.", "Spin–orbit coupling takes the ground state's density of states at the Fermi level from 0.12 to 0.21 per eV per atom."]}, "run_times": {"this_property": ["r²SCAN single point, 2 runs (3 atoms): 2 s (144 k-points) and 14 s (2,890 k-points) on 4 vCPUs (AMD EPYC).", "r²SCAN single point with band energies, 2 runs (3 atoms, 576 k-points): 9 s (bands at 21 k-points) and 11 s (bands at 320 k-points) on 4 vCPUs.", "r²SCAN single point with band energies (3 atoms, 576 k-points, bands at 943 k-points): 11 s on 16 vCPUs (AMD EPYC).", "r²SCAN+SOC single point with band energies, 7 runs (3 atoms, 648 k-points): from 21 s (bands at 54 k-points) to 30 s (bands at 139 k-points) on 16 vCPUs, summing to 2.8 min.", "r²SCAN+SOC single point with band energies, 4 runs (3 atoms, 648 k-points): from 46 s (bands at 4 k-points) to 72 s (bands at 31 k-points) on 4 vCPUs, summing to 3.8 min.", "Gaussian-process model of a hybrid's correction to the bands, 3 runs: 1 to 2 s each on 4 vCPUs (Intel Xeon), summing to 5 s.", "HSE06+SOC single point with band energies, 2 runs (3 atoms, 75 k-points, light settings): 3.2 min (bands at 20 k-points) and 5.4 min (bands at 25 k-points) on 16 vCPUs.", "BoltzTraP2, band interpolation and Boltzmann transport (3 atoms, 6 bands, 747 irreducible k-points): 36 s on 4 vCPUs (Intel Xeon).", "BoltzTraP2, band interpolation and search for valleys (3 atoms, 6 bands, 747 irreducible k-points): 33 s on 4 vCPUs (Intel Xeon).", "Together these used 3.5 vCPU-hours."]}}